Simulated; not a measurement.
{"formula": "MgCo2Mn4O12", "space_group": "C2", "property": "relaxed structure and formation energy", "method": {"name": "r²SCAN+U+rVV10 (U = 2.3 eV on Co and 1.7 eV on Mn)", "program": "dft", "known_error": "On oxides and halides with a U in our tests, it missed measured formation enthalpies by 0.03 eV per atom and volumes by 2% on average. Its competing phases and elements may have used any of our builds. Put on one zero, their energies agreed within 0.13 meV per atom in nine of ten, but about one magnetic run in fifty ended in another state."}, "notes": ["A learned potential took the relaxation's first steps, and DFT finished it. No distortion of lower symmetry was looked for, except any that an order of spins or orbitals brings, so the crystal may be unstable against one.", "The hull is built from a list of measured and predicted phases of these elements, in the same method. Most of those were relaxed by a learned potential and then loosely by DFT, which in a few left the potential's cell as it was.", "The energies of the metals with a U, and of O₂, F₂ and Cl₂, each have a shift that is fitted to measured formation enthalpies.", "A label such as Mn1 counts that element's sites, in the structure's order.", "The formation energy is relative to hcp Mg, Co's fitted energy, Mn's fitted energy and O₂'s fitted energy.", "In our tests on oxides, the gap in r²SCAN with a U missed measured ones by 0.5 eV on average, and was about as often too wide as too narrow.", "r²SCAN+U+rVV10 can choose the wrong magnetic order, or give one to a crystal that really has none."], "caution": "Some of these results are doubtful; see the notes after them.", "structure": {"cell": {"a": 8.466, "b": 4.876, "c": 9.597, "beta": 99.4}, "sites": [["Mg", "2a", 0, -0.003, 0], ["Co", "4c", 0.2066, 0.1588, 0.2614], ["Mn", "4c", 0.0396, 0.6557, 0.2657], ["Mn", "4c", 0.128, 0.1585, 0.7346], ["O", "4c", 0.018, 0.3148, 0.1541], ["O", "4c", 0.0576, 0.9914, 0.3629], ["O", "4c", 0.1084, 0.4914, 0.6371], ["O", "4c", 0.1403, 0.8317, 0.8463], ["O", "4c", 0.1803, 0.8276, 0.1541], ["O", "4c", 0.2248, 0.4923, 0.3629]], "relaxed_in": "r²SCAN+U+rVV10 (U = 2.3 eV on Co and 1.7 eV on Mn)", "before_relaxation": {"source": "a calculated one from the Alexandria database", "space_group": "C2", "cell": {"a": 8.618, "b": 4.973, "c": 10.259, "beta": 98.23}, "sites": [["Mg", "2a", 0, 0, 0], ["Co", "4c", 0.196, 0.1587, 0.2482], ["Mn", "4c", 0.0288, 0.6554, 0.2515], ["Mn", "4c", 0.1388, 0.1585, 0.7487], ["O", "4c", 0.0111, 0.3126, 0.1465], ["O", "4c", 0.046, 0.9924, 0.3443], ["O", "4c", 0.1226, 0.4924, 0.6561], ["O", "4c", 0.1481, 0.8318, 0.8537], ["O", "4c", 0.1719, 0.8302, 0.1465], ["O", "4c", 0.2118, 0.4894, 0.3438]]}}, "values": {"formation_energy_eV_per_atom": -1.737, "energy_above_hull_meV_per_atom": 87, "band_gap_eV": 1.99, "gap_is_direct": false, "least_direct_gap_eV": 2.2, "density_g_per_cm3": 4.71, "volume_Å3_per_atom": 10.29, "magnetic_order": "ferromagnetic", "kind_of_order_is_decided_in_this_method": false, "net_moment_μB_per_formula_unit": 12.0, "dimensions_of_bonding": 2, "is_polar": true, "nearest_neighbours_Å": {"Mn–O": 1.86, "Co–O": 1.89, "Mg–O": 2.11}, "neighbours": {"Mg": "6 O (2 at 2.11, 2 at 2.13 and 2 at 2.19 Å) [MgO₆ trigonal prism]", "Co": "6 O at 1.89 to 1.97 Å [CoO₆ octahedron, angles 83 to 97°]", "Mn1 and Mn2": "6 O at 1.86 to 1.97 Å [MnO₆ octahedron, angles 83 to 98°]", "O1, O4 and O5": "1 Co at 1.91 to 1.97 Å, 2 Mn at 1.91 to 1.97 Å and 1 Mg at 2.11 to 2.19 Å", "O2, O3 and O6": "2 Mn at 1.86 to 1.88 Å and 1 Co at 1.89 to 1.90 Å"}, "shortest_distances_of_other_pairs_Å": {"Co–Mn": 2.81, "Mn–Mn": 2.81, "Mg–Co": 2.92, "Mg–Mn": 3.02}, "lowest_mixture_of_other_formulas": [{"formula": "MnO2", "space_group": "P4_2/mnm", "share_of_atoms": 0.395, "formation_energy_eV_per_atom": -1.849, "structure_is_from": "the Materials Project"}, {"formula": "Mg2Mn3O8", "space_group": "R-3m", "share_of_atoms": 0.342, "formation_energy_eV_per_atom": -2.268, "structure_is_by_analogy": true}, {"formula": "Co3O4", "space_group": "Fd-3m", "share_of_atoms": 0.246, "formation_energy_eV_per_atom": -1.294, "structure_is_from": "the Materials Project"}, {"formula": "O2", "share_of_atoms": 0.018}], "energy_above_that_mixture_meV_per_atom": 87}, "notes_on_the_results": {"notes": ["In a separate calculation of its elastic constants at 0 K, a strain lowered the structure's energy, so it came out mechanically unstable. These values are for it undistorted.", "Through its 6 O, Mg shares edges with 2 Co and 4 Mn, and corners with 2 Co and 4 Mn. Through its 6 O, Co shares edges with 1 Mg and 6 Mn, and a corner with 1 Mg. Through its 6 O, each Mn shares edges with 1 Mg, 3 Co and 3 Mn, and a corner with 1 Mg.", "The strongest bonds, judged by their lengths, form layers, and the shortest contact between those is O–O at 2.95 Å.", "Another structure of this formula, one from the Materials Project in space group P1, lies 10 meV per atom below the crystal. That structure has a formation energy of −1.747 eV per atom and 10.1 Å³ per atom, and is listed with 19 atoms in its primitive cell. On its own mesh of k-points, that structure's gap is 2.0 eV in r²SCAN+U+rVV10 (a full calculation may find another magnetic order, and a gap that differs by about 1 eV).", "The magnetic order is undecided, since the lowest states are too close to rank with confidence.", "The gap depends on the order: in r²SCAN+U+rVV10 and on the same k-points, another state, with opposed spins and no net moment, has a gap that is 0.09 eV wider.", "Occupations of the d shells' natural orbitals, out of 1 for each spin, with U = 2.3 eV on Co and 1.7 eV on Mn: Co, majority 0.99 × 3, 0.36, 0.34 and minority 0.99 × 3, 0.33, 0.32; Mn1, majority 0.99 × 3, 0.51, 0.50 and minority 0.34, 0.32, 0.12 × 2, 0.11; Mn2, majority 0.99 × 3, 0.51, 0.50 and minority 0.34, 0.32, 0.12 × 2, 0.11.", "The band gap is indirect, from a point near k = (0.2, 0.26, −0.11) to a point near k = (0, 0.56, 0). Both edges of the gap belong to the majority spin. The least direct gap within one spin lies at a point near k = (0, 0.48, 0). Here k is in the reciprocal axes of the conventional cell."]}, "run_times": {"relaxation_and_ground_state": ["The learned potential PET-OMat, first guess at the structure, which DFT may not use (19 atoms): 12 s on 4 vCPUs (AMD EPYC).", "r²SCAN+U+rVV10 single point, 40 runs (spin-polarised): from 11 s (19 atoms, 50 k-points, light settings) to 3.4 min (38 atoms, 80 k-points, light settings) on 16 vCPUs (AMD EPYC), summing to 21 min.", "r²SCAN+U+rVV10 single point (19 atoms, 50 k-points, light settings): 17 s on 4 vCPUs (AMD EPYC).", "r²SCAN+U+rVV10 search for the lowest filling of the orbitals, 2 runs (19 atoms, 15 k-points, spin-polarised, light settings): 11 to 27 min each on 4 vCPUs (AMD EPYC).", "r²SCAN+U+rVV10 relaxation, 7 runs (spin-polarised): from 26 s (19 atoms, 50 k-points, 2 steps) to 5.5 min (76 atoms, 64 k-points, 4 steps) on 16 vCPUs (AMD EPYC), summing to 12 min.", "r²SCAN+U+rVV10 single point with band energies, 3 runs (19 atoms, 256 k-points, spin-polarised): from 35 s (bands at 30 k-points) to 44 s (bands at 104 k-points) on 16 vCPUs (AMD EPYC), summing to 2.0 min.", "Together these used 12 vCPU-hours."]}}